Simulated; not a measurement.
{"material": "Pm-3m SrTiO₃(100) on Fm-3m Al(100)", "what": "A dielectric film's permittivity, and the inverse capacitance of its ideal interface, calculated in r²SCAN+rVV10", "check_against_measurements": "The interface capacitance from this method failed its check against measurements, so it is only an ideal, abrupt interface's and shouldn't be taken for a real device's. On six measured capacitors it did worse than guessing, being about 60 m²/F too low for two of amorphous Al₂O₃, for which sapphire stood in, and from 7 too low to 9 too high for the others. The permittivities were far better than guessing, but also missed the bars that were set beforehand: the static one through a few crystals with soft modes, and the electronic one narrowly.", "cell": {"method": "Both lattices are from r²SCAN+rVV10 in VASP, and the electrode is strained to fit the film. This is the pair's smallest fit, whose faces needn't be those that would grow. The learned potential PET-MAD, with D3's dispersion, relaxed 32 placings and chose the endings and how the two lie. r²SCAN+rVV10 in our DFT code then relaxed the stack to 0.01 eV/Å, within any symmetry that it nearly had, and with the electrode's last 3 Å held where that potential left it. The DFT runs have no spin. It wasn't searched for unstable modes, and nothing tests whether the two would react.", "film": {"bulk_lattice_lengths_A": [3.902, 3.902, 3.902], "atoms": 30, "thickness_between_outer_atoms_A": 21.6, "plane_at_the_interface_before_relaxing": "1 Ti and 2 O"}, "electrode": {"bulk_lattice_lengths_A": [3.978, 3.978, 3.978], "atoms": 10, "thickness_between_outer_atoms_A": 8.2, "plane_at_the_interface_before_relaxing": "2 Al", "strain_in_the_plane": "−1.9% and −1.9%"}, "shortest_distance_across": "1.92 Å, from the electrode's Al to the film's O"}, "with_frozen_ions": {"method": "r²SCAN+rVV10, with electrons and then holes drawn in by a charged sheet over the film. The ions are frozen.", "program": "our DFT code", "no_value": "The gate changed the filling of the film's own levels by more than our limit, which is 2% of the added carriers, with both electrons and holes. That says nothing of a real stack's leakage, since this functional's gaps are too narrow and the levels may belong to the film's cut faces."}, "bulk_crystal": {"method": "The dielectric response of the film's bulk crystal in r²SCAN+rVV10, along the film's normal, at 0 K and in a fixed cell", "program": "our DFT code", "known_error": "Against measurements, the electronic value was 5% too high on average (41 crystals). The static one was a median of 5% off (43), but up to 60% too high where a mode is soft, and over three times too high in rutile.", "why_null": "The crystal has an unstable mode at 0 K, and so no static permittivity.", "pressure_at_this_lattice_GPa": -0.8, "static_permittivity": null, "electronic_permittivity": 5.65}, "structure": {"about": "As relaxed above. The first 30 atoms are the film's.", "cell_in_the_plane_A": [[3.902, 0.0], [0.0, 3.902]], "symbols": "Sr O Ti O O Sr O Ti O O Sr O Ti O O Sr O Ti O O Sr O Ti O O Sr O Ti O O Al Al Al Al Al Al Al Al Al Al", "positions_A": "0.00 0.00 37.50; 1.96 1.95 37.72; 1.96 1.95 35.82; 3.91 1.95 35.76; 1.96 3.90 35.76; 0.00 0.00 33.77; 1.96 1.95 33.80; 1.96 1.95 31.89; 0.00 1.95 31.85; 1.96 0.00 31.85; 0.00 0.00 29.92; 1.96 1.95 29.89; 1.96 1.95 27.99; 0.00 1.95 27.94; 1.96 0.00 27.94; 0.00 0.00 26.04; 1.96 1.95 25.99; 1.96 1.95 24.09; 0.00 1.95 24.03; 1.96 0.00 24.03; 0.00 0.00 22.15; 1.96 1.95 22.08; 1.96 1.95 20.20; 0.00 1.95 20.10; 1.96 3.90 20.10; 0.00 0.00 18.27; 1.96 1.95 18.15; 1.96 1.95 16.29; 0.00 1.95 16.15; 1.96 0.00 16.15; 0.00 1.95 6.00; 0.00 0.00 8.06; 0.00 1.95 10.12; 0.00 0.00 12.24; 0.00 1.95 14.22; 1.96 0.00 6.00; 1.96 1.95 8.06; 1.96 0.00 10.12; 1.96 1.95 12.14; 1.96 0.00 14.22"}, "run_times": ["structure search with the learned potential PET-MAD and D3 (40 atoms): 104 s on 16 vCPUs (Intel Xeon).", "r²SCAN+rVV10 relaxation of the stack in our DFT code (40 atoms): 39 s on 16 vCPUs (AMD EPYC).", "r²SCAN+rVV10 gating of the stack in our DFT code, with no result, 2 runs: 48 to 67 s each on 16 vCPUs (AMD EPYC).", "r²SCAN+rVV10 dielectric response of the bulk crystal in our DFT code (5 atoms): 20 s on 16 vCPUs (AMD EPYC)."]}